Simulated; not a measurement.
{"material": "amorphous SiO₂/largely crystalline HfO₂ with an oxide layer of 50% Tb and 50% Ti", "family": "dipole layers between amorphous silica and largely crystalline hafnia", "design": {"dopant": "Tb", "codopant": "Ti", "share": 50}, "added_cations_1e14_per_cm2": {"Tb": 3.63, "Ti": 3.63}, "method": "Learned potentials made this structure. NEP89 quenched the two films, and PET-MAD relaxed them, and then, with every mass set to 25 u, melted the middle of the stack at 5000 K, held it at 3200 K for 4.5 ps, cooled it to 1400 K in 9 ps and then to 100 K, and relaxed it. r²SCAN in our DFT code at 500 eV (PAW, Γ point, dipole correction) then relaxed it for up to 12 steps, towards 0.12 eV/Å. Atoms tagged 0 stayed where the potentials put them, and those tagged 2 moved as one body. The undoped stacks' and crystalline oxides' values were calculated beforehand in our DFT code, with the same PAW files. A threshold shift is the vacuum step of a blank, which is the same stack with a layer of HfO₂, less this stack's. The learned potential is poor for open 4f shells, so it melted Y in place of Tb, and only the DFT relaxation tells the two apart. There Tb is trivalent, with its 4f electrons held in the core, so their levels are left out of the gap.", "check_against_measurements": "This method missed its check: for six elements, differences between mean shifts were 0.32 V off, where 0.25 was allowed and predicting no change gives 0.44. That supports a large change's direction, and not its size. The other quantities are unchecked. No measured shift was compared for Tb. Measured with Ti alone, in other stacks: about +0.25 V for 1 nm of its oxide (Maeng et al., Applied Physics Letters 96, 082905, 2010).", "limits": "There is no silicon channel, gate metal or fixed charge, and the layer was put at the interface by hand. The potentials have no explicit long-range electrostatics. PET-MAD's energies favour large dipoles more than r²SCAN's do, so it probably exaggerates differences between layers. The slab's free faces can set its gap. The melt's height is fixed by an assumed volume for each oxide, which the added thickness mostly repeats.", "note": "This is one small glass. Its step scatters from glass to glass by 0.6 to 1.2 V, depending on the layer, so only the mean of many is a prediction. A state's shares are as our DFT code divides it among the atoms, and another division would give other shares.", "caution": "Some of these results are doubtful; see the notes after them.", "zero_of_the_shifts": "The blank only adds HfO₂ to HfO₂, which should shift nothing, yet its vacuum step lies 0.26 ± 0.05 V from that of the stack with no layer, for an unknown cause. So the zero of these shifts is unsure by about that much, and those from the blank were mostly more negative than the measured ones. This layer's mean shift is negative from the blank and positive from the stack with no layer, so the calculation doesn't show which way it moves a threshold.", "threshold_shift_of_all_cells_V": {"mean": -0.234, "standard_error": 0.068, "cells": 128, "mean_from_the_stack_with_no_layer": 0.031}, "r2SCAN": {"vacuum_step_hafnia_less_silica_eV": -1.403, "slab_gap_eV": 3.167, "highest_filled_state_shares": {"O": 0.94, "Si": 0.0, "Hf": 0.06, "Tb": 0.0, "Ti": 0.0}, "lowest_empty_state_shares": {"O": 0.21, "Si": 0.0, "Hf": 0.03, "Tb": 0.01, "Ti": 0.75}, "threshold_shift_V": -0.19, "largest_force_left_eV_per_angstrom": 0.101, "dopants": {"Tb": {"effective_coordination_number": 4.68, "oxygen_bond_angstrom": 2.246, "share_of_its_oxygens_on_Si": 0.33, "share_of_its_oxygens_on_Hf": 0.6}, "Ti": {"effective_coordination_number": 4.64, "oxygen_bond_angstrom": 1.897, "share_of_its_oxygens_on_Si": 0.19, "share_of_its_oxygens_on_Hf": 0.75}}, "Si_O_Si_bridges": 43, "oxygens_on_one_Si": 10, "O_O_bonds": 0}, "structure_from_the_learned_potentials": {"cell_angstrom": [10.5, 10.5, 29.0], "elements": "O O O Si O O Si O O Si Si Si O O Si Si O Si O Si O Si Si Si O O Si O Si O O O Si Si O O Si O O Si O O Si O O O O O O O O O O Si O Si Si O O Si O O O O O O O O Si O O O O O O O Hf Hf Hf Hf Hf Hf O Hf O Hf O O O O Hf O Hf O O O Hf O O Hf O O O O O O Hf Hf O O O O Hf Hf O O O O O O O O O O Hf O O O O O Hf Hf Hf Hf O Hf O Hf O O O O O Hf O O O O Tb O O O O O O Ti Tb Tb O Ti O Ti O Ti O Tb", "tags": "1001000010000011101111011111001000101000010000101111001100011000011101012112222121111112122211222211221111112121212121112122212122112222121212211111111111111111111111", "positions_angstrom": [[3.196, 8.611, 15.016], [1.394, 6.51, 7.445], [8.62, 4.161, 5.187], [0.648, 6.568, 11.1], [8.257, 10.079, 8.727], [5.277, 7.773, 5.659], [3.845, 8.242, 6.227], [9.301, 0.424, 6.626], [4.534, 7.649, 10.533], [4.896, 7.31, 8.938], [1.675, 0.043, 8.813], [8.517, 4.153, 8.315], [9.757, 8.275, 7.359], [2.667, 0.768, 7.776], [7.977, 10.008, 10.338], [7.054, 2.487, 11.034], [5.908, 2.763, 12.2], [6.628, 7.547, 6.513], [4.299, 5.775, 9.199], [3.514, 0.785, 11.099], [4.227, 1.804, 10.026], [6.882, 6.469, 13.189], [4.367, 3.67, 6.23], [5.729, 9.037, 11.873], [9.135, 9.463, 11.269], [10.3, 5.167, 11.325], [8.724, 4.943, 11.15], [0.337, 8.636, 15.037], [2.022, 5.938, 6.062], [6.277, 7.185, 8.08], [6.687, 9.81, 13.001], [3.202, 4.806, 6.096], [3.911, 0.792, 6.765], [8.727, 9.536, 7.277], [6.454, 2.872, 9.572], [3.847, 7.892, 7.831], [3.158, 10.206, 15.272], [3.892, 2.138, 5.807], [4.679, 3.568, 7.819], [0.535, 7.675, 8.165], [0.061, 2.708, 6.356], [8.265, 3.441, 11.557], [7.195, 4.681, 5.858], [7.486, 8.92, 6.445], [1.434, 8.998, 8.409], [0.747, 5.16, 5.345], [6.299, 9.618, 16.048], [3.81, 9.864, 5.984], [0.156, 7.127, 9.647], [7.523, 0.976, 10.92], [8.903, 10.415, 14.752], [2.92, 1.638, 12.354], [7.202, 4.192, 7.396], [10.064, 4.243, 6.007], [0.383, 7.485, 12.365], [3.797, 6.083, 10.704], [5.148, 2.332, 8.748], [7.341, 6.294, 5.796], [0.371, 0.977, 8.612], [5.126, 4.053, 12.81], [2.269, 0.098, 10.309], [2.702, 7.331, 5.473], [9.688, 4.899, 7.458], [8.979, 2.593, 8.432], [5.714, 4.137, 5.38], [2.241, 6.186, 10.995], [4.453, 5.009, 11.704], [8.29, 5.056, 9.609], [9.943, 1.676, 7.48], [5.736, 7.558, 12.723], [5.21, 1.019, 7.761], [4.464, 10.071, 11.687], [10.01, 0.938, 23.813], [10.371, 7.388, 19.841], [9.746, 2.353, 19.425], [1.261, 3.331, 21.797], [3.013, 4.748, 22.278], [1.26, 2.086, 23.384], [8.266, 7.33, 23.388], [1.67, 7.215, 15.816], [6.513, 4.75, 22.277], [8.101, 7.547, 19.784], [2.695, 2.721, 16.108], [8.383, 3.95, 19.602], [3.219, 10.359, 16.877], [1.241, 5.919, 19.322], [8.437, 5.761, 18.734], [8.272, 8.58, 21.805], [6.261, 6.939, 20.075], [1.262, 5.859, 21.997], [10.013, 9.995, 22.291], [1.264, 8.58, 21.804], [1.302, 3.0, 19.758], [10.286, 4.653, 20.228], [10.016, 8.627, 23.767], [3.012, 8.629, 23.76], [8.262, 2.084, 23.382], [3.01, 3.381, 23.753], [9.013, 4.066, 16.305], [3.262, 1.609, 17.772], [10.011, 3.38, 23.758], [4.761, 0.61, 21.994], [10.193, 10.099, 20.019], [6.111, 5.084, 13.659], [6.564, 9.575, 20.103], [1.433, 7.425, 17.743], [4.573, 7.999, 19.879], [5.162, 2.82, 19.62], [4.764, 5.863, 21.99], [1.763, 0.465, 14.77], [6.51, 3.38, 23.748], [2.58, 4.633, 20.162], [3.01, 9.997, 22.287], [6.466, 0.381, 14.626], [3.017, 6.186, 23.806], [4.997, 8.539, 18.032], [8.264, 0.607, 21.998], [3.016, 9.673, 20.112], [8.231, 0.665, 17.784], [2.735, 7.19, 19.832], [3.012, 0.94, 23.809], [3.233, 2.175, 19.798], [1.26, 0.608, 22.0], [4.759, 3.337, 21.794], [6.511, 9.998, 22.286], [6.634, 9.05, 10.515], [6.514, 6.187, 23.805], [6.21, 5.919, 16.409], [8.268, 3.331, 21.796], [8.264, 5.86, 21.994], [6.568, 9.968, 18.159], [1.288, 8.856, 19.423], [4.76, 2.086, 23.378], [4.765, 7.333, 23.384], [10.012, 6.185, 23.81], [10.013, 4.746, 22.282], [7.827, 7.109, 14.345], [1.264, 7.332, 23.389], [6.493, 4.224, 20.246], [6.515, 8.629, 23.758], [1.131, 4.234, 18.023], [4.763, 8.585, 21.802], [6.509, 0.94, 23.807], [0.578, 3.717, 16.09], [6.927, 2.174, 15.439], [4.102, 3.54, 13.955], [7.906, 8.277, 17.969], [0.429, 5.701, 15.653], [4.681, 4.384, 16.009], [1.358, 1.381, 18.462], [1.113, 3.19, 14.155], [7.323, 3.062, 18.15], [5.279, 1.078, 18.5], [4.39, 0.576, 14.615], [0.233, 9.822, 17.447], [10.472, 10.361, 15.653], [8.308, 6.244, 16.57], [5.059, 7.713, 16.059], [3.419, 6.145, 15.916], [9.988, 0.704, 18.531], [7.876, 6.092, 11.955], [8.208, 2.409, 16.696], [10.113, 1.798, 16.44], [2.571, 2.244, 14.07], [4.44, 3.496, 17.948], [9.298, 8.622, 13.214]]}, "structure_after_r2SCAN": {"cell_angstrom": [10.5, 10.5, 29.0], "elements": "O O O Si O O Si O O Si Si Si O O Si Si O Si O Si O Si Si Si O O Si O Si O O O Si Si O O Si O O Si O O Si O O O O O O O O O O Si O Si Si O O Si O O O O O O O O Si O O O O O O O Hf Hf Hf Hf Hf Hf O Hf O Hf O O O O Hf O Hf O O O Hf O O Hf O O O O O O Hf Hf O O O O Hf Hf O O O O O O O O O O Hf O O O O O Hf Hf Hf Hf O Hf O Hf O O O O O Hf O O O O Tb O O O O O O Ti Tb Tb O Ti O Ti O Ti O Tb", "tags": "1001000010000011101111011111001000101000010000101111001100011000011101012112222121111112122211222211221111112121212121112122212122112222121212211111111111111111111111", "positions_angstrom": [[3.28, 8.799, 14.819], [1.394, 6.51, 7.445], [8.62, 4.161, 5.187], [0.672, 6.586, 11.113], [8.257, 10.079, 8.727], [5.277, 7.773, 5.659], [3.845, 8.242, 6.227], [9.301, 0.424, 6.626], [4.542, 7.646, 10.525], [4.896, 7.31, 8.938], [1.675, 0.043, 8.813], [8.517, 4.153, 8.315], [9.757, 8.275, 7.359], [2.667, 0.768, 7.776], [7.993, 10.026, 10.324], [7.096, 2.505, 11.008], [5.972, 2.775, 12.205], [6.628, 7.547, 6.513], [4.274, 5.782, 9.161], [3.509, 0.814, 11.082], [4.232, 1.821, 10.016], [6.925, 6.546, 13.12], [4.367, 3.67, 6.23], [5.752, 9.106, 11.875], [9.195, 9.49, 11.189], [10.309, 5.197, 11.346], [8.742, 4.974, 11.124], [0.398, 8.812, 14.949], [2.022, 5.938, 6.062], [6.277, 7.185, 8.08], [6.73, 9.882, 12.967], [3.202, 4.806, 6.096], [3.911, 0.792, 6.765], [8.727, 9.536, 7.277], [6.465, 2.874, 9.56], [3.847, 7.892, 7.831], [3.224, 10.378, 15.143], [3.892, 2.138, 5.807], [4.679, 3.568, 7.819], [0.535, 7.675, 8.165], [0.061, 2.708, 6.356], [8.299, 3.467, 11.529], [7.195, 4.681, 5.858], [7.486, 8.92, 6.445], [1.434, 8.998, 8.409], [0.747, 5.16, 5.345], [6.427, 9.883, 15.876], [3.81, 9.864, 5.984], [0.18, 7.121, 9.65], [7.563, 0.996, 10.918], [8.996, 10.63, 14.607], [2.929, 1.717, 12.293], [7.202, 4.192, 7.396], [10.064, 4.243, 6.007], [0.431, 7.523, 12.368], [3.801, 6.088, 10.672], [5.148, 2.332, 8.748], [7.341, 6.294, 5.796], [0.371, 0.977, 8.612], [5.2, 4.104, 12.749], [2.276, 0.096, 10.307], [2.702, 7.331, 5.473], [9.688, 4.899, 7.458], [8.979, 2.593, 8.432], [5.714, 4.137, 5.38], [2.26, 6.166, 11.025], [4.545, 5.023, 11.618], [8.301, 5.078, 9.589], [9.943, 1.676, 7.48], [5.746, 7.632, 12.732], [5.21, 1.019, 7.761], [4.476, 10.113, 11.679], [10.186, 1.219, 23.607], [10.537, 7.655, 19.639], [9.902, 2.616, 19.223], [1.436, 3.612, 21.591], [3.189, 5.03, 22.072], [1.436, 2.367, 23.179], [8.442, 7.612, 23.182], [1.782, 7.366, 15.604], [6.688, 5.031, 22.072], [8.268, 7.82, 19.614], [2.738, 2.854, 15.975], [8.536, 4.202, 19.418], [3.293, 10.502, 16.749], [1.402, 6.172, 19.128], [8.582, 6.017, 18.596], [8.448, 8.861, 21.6], [6.432, 7.205, 19.903], [1.438, 6.14, 21.792], [10.189, 10.276, 22.085], [1.44, 8.862, 21.599], [1.485, 3.252, 19.579], [10.455, 4.909, 20.029], [10.192, 8.908, 23.561], [3.188, 8.91, 23.555], [8.437, 2.365, 23.177], [3.186, 3.662, 23.547], [9.141, 4.268, 16.327], [3.415, 1.773, 17.635], [10.187, 3.661, 23.552], [4.937, 0.892, 21.788], [10.358, 10.35, 19.854], [6.173, 5.149, 13.606], [6.752, 9.832, 19.912], [1.556, 7.618, 17.516], [4.738, 8.238, 19.692], [5.352, 3.07, 19.406], [4.939, 6.144, 21.784], [1.82, 0.621, 14.649], [6.685, 3.661, 23.543], [2.761, 4.904, 19.965], [3.186, 10.278, 22.081], [6.518, 0.64, 14.466], [3.192, 6.467, 23.6], [5.169, 8.747, 17.841], [8.44, 0.888, 21.793], [3.184, 9.948, 19.894], [8.381, 0.877, 17.634], [2.888, 7.472, 19.601], [3.187, 1.222, 23.603], [3.405, 2.43, 19.617], [1.435, 0.89, 21.794], [4.935, 3.618, 21.588], [6.687, 10.279, 22.08], [6.649, 9.077, 10.518], [6.689, 6.468, 23.599], [6.359, 6.145, 16.26], [8.443, 3.612, 21.591], [8.44, 6.141, 21.788], [6.713, 10.192, 17.971], [1.459, 9.118, 19.197], [4.936, 2.367, 23.173], [4.94, 7.614, 23.178], [10.188, 6.466, 23.604], [10.189, 5.027, 22.076], [7.902, 7.227, 14.217], [1.439, 7.613, 23.183], [6.652, 4.504, 20.052], [6.69, 8.91, 23.552], [1.309, 4.465, 17.852], [4.938, 8.866, 21.596], [6.685, 1.221, 23.601], [0.692, 3.887, 15.971], [7.027, 2.402, 15.329], [4.152, 3.651, 13.876], [8.057, 8.506, 17.778], [0.522, 5.862, 15.481], [4.852, 4.606, 15.846], [1.508, 1.588, 18.33], [1.16, 3.366, 14.024], [7.393, 3.208, 18.07], [5.405, 1.273, 18.31], [4.452, 0.776, 14.511], [0.37, 10.04, 17.308], [10.562, 10.556, 15.521], [8.482, 6.486, 16.438], [5.203, 7.936, 15.843], [3.556, 6.344, 15.722], [10.146, 0.956, 18.379], [7.856, 6.132, 11.865], [8.311, 2.604, 16.595], [10.219, 1.998, 16.303], [2.607, 2.405, 13.987], [4.565, 3.678, 17.744], [9.354, 8.76, 13.178]]}, "notes_on_the_results": {"known_limit": "Where our DFT code holds a lanthanide's 4f shell in the core, it uses pslibrary's PAW files with an added f projector. That projector was set by agreement with VASP, so a repeat in VASP isn't wholly independent. "}, "run_times": ["melt and quench of 2 cells with the learned potential PET-MAD, 64 runs (166 atoms): 2,041 to 7,983 s each on 4 vCPUs (AMD EPYC, Intel Xeon).", "r²SCAN relaxation in our DFT code, 128 runs (166 atoms): 125 to 1,268 s each on 16 vCPUs (AMD EPYC, Intel Xeon).", "HSE06 single point in our DFT code, 4 runs (166 atoms): 578 to 921 s each on 16 vCPUs (AMD EPYC, Intel Xeon)."]}